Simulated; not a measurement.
{"series": "Capture at the (-2/-3) level of defects on a site of Y in bixbyite Y₂O₃", "what_changes": "the atom that is put in", "about": "These values are gathered from the members' own records, and the series may have further members that aren't given here. A pair of members is compared in the methods that have both. The methods disagree on it if two put it in opposite orders, each by more than any stated margin, and it's otherwise too close to tell if one is within that margin. Signs are counted likewise. A percentage is null where the mean size is within the margin. Agreement between methods doesn't show that they're right.", "quantities": [{"quantity": "the level above the valence band, in eV", "methods_and_checks": ["DFT, in supercells of 120 to 224 sites, with the screened hybrid HSE06, r²SCAN with 1/ε∞ of exact exchange (DD-r²SCAN), the middle-range hybrid HISS and plain r²SCAN. Each has its own band edges and its own curves, along the line between the two charges' minima. A small v is a vacancy. HSE06's levels passed their lab check, missing 55 measured ones, mostly in Si, Ge and GaN, by 0.13 eV on average (10% of the gap), while HISS's and r²SCAN's failed it. HSE06's differences within a host missed by 0.14 eV, nearly their own mean size, its only three in oxides were about 0.4 eV too shallow, and no gate oxide or silicon nitride was checked."], "members": [{"member": "v_Y", "note": "It lies on site 1 of Y's 2 kinds (6 O at a mean 2.28 Å in the crystal). -2 is never the stable charge. Its own record has further notes.", "HSE06": 1.58, "DD-r²SCAN": 2.39, "HISS": 2.22, "r²SCAN": 0.88}, {"member": "Zn_Y", "note": "It lies on site 2 of Y's 2 kinds (6 O at a mean 2.28 Å in the crystal). -2 is never the stable charge. Its own record has further notes. In Zn_Y(-2), Zn has left its site. In Zn_Y(-3), Zn has left its site.", "HSE06": 5.14, "DD-r²SCAN": 6.0, "HISS": 5.91, "r²SCAN": 4.39}, {"member": "Ge_Y", "note": "It lies on site 2 of Y's 2 kinds (6 O at a mean 2.28 Å in the crystal).", "HSE06": 5.28, "DD-r²SCAN": 6.12, "HISS": 6.0, "r²SCAN": 4.54}, {"member": "Sn_Y", "note": "It lies on site 2 of Y's 2 kinds (6 O at a mean 2.28 Å in the crystal). -2 is never the stable charge.", "HSE06": 5.3, "DD-r²SCAN": 6.08, "HISS": 5.97, "r²SCAN": 4.57}, {"member": "Sb_Y", "note": "It lies on site 2 of Y's 2 kinds (6 O at a mean 2.28 Å in the crystal). -3 is never the stable charge. Its own record has further notes. In Sb_Y(-3), Sb has left its site. It's outside the gap in r²SCAN.", "HSE06": 5.48, "DD-r²SCAN": 6.11, "HISS": 6.13, "r²SCAN": 4.7}, {"member": "Bi_Y", "note": "It lies on site 2 of Y's 2 kinds (6 O at a mean 2.28 Å in the crystal). -3 is never the stable charge. Its own record has further notes. It's outside the gap in HSE06 and r²SCAN.", "HSE06": 5.68, "DD-r²SCAN": 6.38, "HISS": 6.38, "r²SCAN": 4.89}], "agreement": {"margin": 0.03, "all methods": {"on_each_member's_sign": {"agree": 6, "disagree": 0}, "on_each_pair's_order": {"agree": 12, "disagree": 0, "too_close_to_tell": 3}}, "DD-r²SCAN against HSE06": {"on_each_member's_sign": {"agree": 6, "disagree": 0}, "on_each_pair's_order": {"agree": 12, "disagree": 0, "too_close_to_tell": 3}, "mean_difference": 0.77, "mean_absolute_difference_as_percent_of_the_mean_size": 16.2, "mean_absolute_difference_in_changes_between_members_as_percent_of_their_mean_size": 7.4}, "HISS against HSE06": {"on_each_member's_sign": {"agree": 6, "disagree": 0}, "on_each_pair's_order": {"agree": 14, "disagree": 0, "too_close_to_tell": 1}, "mean_difference": 0.692, "mean_absolute_difference_as_percent_of_the_mean_size": 14.6, "mean_absolute_difference_in_changes_between_members_as_percent_of_their_mean_size": 4.1}, "r²SCAN against HSE06": {"on_each_member's_sign": {"agree": 6, "disagree": 0}, "on_each_pair's_order": {"agree": 14, "disagree": 0, "too_close_to_tell": 1}, "mean_difference": -0.748, "mean_absolute_difference_as_percent_of_the_mean_size": 15.8, "mean_absolute_difference_in_changes_between_members_as_percent_of_their_mean_size": 2.8}}}, {"quantity": "the mean of the two charges' relaxation energies, in eV", "methods_and_checks": ["DFT, in supercells of 120 to 224 sites, with the screened hybrid HSE06, r²SCAN with 1/ε∞ of exact exchange (DD-r²SCAN), the middle-range hybrid HISS and plain r²SCAN. Each has its own band edges and its own curves, along the line between the two charges' minima. A small v is a vacancy. These missed their lab check: 20 in HSE06, mostly in GaN, were too large by 0.17 eV on average (53% of their mean), as an offset and not a factor, though changes within a host were good to 28%."], "members": [{"member": "v_Y", "note": "It lies on site 1 of Y's 2 kinds (6 O at a mean 2.28 Å in the crystal). -2 is never the stable charge. Its own record has further notes.", "HSE06": 1.15, "DD-r²SCAN": 1.38, "HISS": 1.44, "r²SCAN": 0.71}, {"member": "Zn_Y", "note": "It lies on site 2 of Y's 2 kinds (6 O at a mean 2.28 Å in the crystal). -2 is never the stable charge. Its own record has further notes. In Zn_Y(-2), Zn has left its site. In Zn_Y(-3), Zn has left its site.", "HSE06": 1.39, "DD-r²SCAN": 1.46, "HISS": 1.49, "r²SCAN": 1.3}, {"member": "Ge_Y", "note": "It lies on site 2 of Y's 2 kinds (6 O at a mean 2.28 Å in the crystal).", "HSE06": 0.91, "DD-r²SCAN": 0.94, "HISS": 0.96, "r²SCAN": 0.85}, {"member": "Sn_Y", "note": "It lies on site 2 of Y's 2 kinds (6 O at a mean 2.28 Å in the crystal). -2 is never the stable charge.", "HSE06": 0.89, "DD-r²SCAN": 0.91, "HISS": 0.93, "r²SCAN": 0.84}, {"member": "Sb_Y", "note": "It lies on site 2 of Y's 2 kinds (6 O at a mean 2.28 Å in the crystal). -3 is never the stable charge. Its own record has further notes. In Sb_Y(-3), Sb has left its site. HSE06's, DD-r²SCAN's, HISS's and r²SCAN's rest on an extended curve.", "HSE06": 1.87, "DD-r²SCAN": 2.03, "HISS": 2.05, "r²SCAN": 1.84}, {"member": "Bi_Y", "note": "It lies on site 2 of Y's 2 kinds (6 O at a mean 2.28 Å in the crystal). -3 is never the stable charge. Its own record has further notes. HSE06's, DD-r²SCAN's, HISS's and r²SCAN's rest on an extended curve.", "HSE06": 1.42, "DD-r²SCAN": 1.52, "HISS": 1.48, "r²SCAN": 1.35}], "agreement": {"margin": 0.03, "all methods": {"on_each_member's_sign": {"agree": 6, "disagree": 0}, "on_each_pair's_order": {"agree": 11, "disagree": 2, "too_close_to_tell": 2}}, "DD-r²SCAN against HSE06": {"on_each_member's_sign": {"agree": 6, "disagree": 0}, "on_each_pair's_order": {"agree": 13, "disagree": 0, "too_close_to_tell": 2}, "mean_difference": 0.102, "mean_absolute_difference_as_percent_of_the_mean_size": 8.0, "mean_absolute_difference_in_changes_between_members_as_percent_of_their_mean_size": 22.0}, "HISS against HSE06": {"on_each_member's_sign": {"agree": 6, "disagree": 0}, "on_each_pair's_order": {"agree": 13, "disagree": 0, "too_close_to_tell": 2}, "mean_difference": 0.12, "mean_absolute_difference_as_percent_of_the_mean_size": 9.4, "mean_absolute_difference_in_changes_between_members_as_percent_of_their_mean_size": 25.2}, "r²SCAN against HSE06": {"on_each_member's_sign": {"agree": 6, "disagree": 0}, "on_each_pair's_order": {"agree": 11, "disagree": 2, "too_close_to_tell": 2}, "mean_difference": -0.123, "mean_absolute_difference_as_percent_of_the_mean_size": 9.7, "mean_absolute_difference_in_changes_between_members_as_percent_of_their_mean_size": 32.7}}}, {"quantity": "the classical barrier to capturing an electron, in eV, where the level is in the gap and the curves give one under 2.5", "methods_and_checks": ["DFT, in supercells of 120 to 224 sites, with the screened hybrid HSE06, r²SCAN with 1/ε∞ of exact exchange (DD-r²SCAN), the middle-range hybrid HISS and plain r²SCAN. Each has its own band edges and its own curves, along the line between the two charges' minima. A small v is a vacancy. These missed their lab check: half of 16 in HSE06 were 0.12 to 2.3 eV where the measured activation energy is under 0.09, so a high one doesn't show that the real capture is slow."], "members": [{"member": "v_Y", "note": "It lies on site 1 of Y's 2 kinds (6 O at a mean 2.28 Å in the crystal). -2 is never the stable charge. Its own record has further notes."}, {"member": "Zn_Y", "note": "It lies on site 2 of Y's 2 kinds (6 O at a mean 2.28 Å in the crystal). -2 is never the stable charge. Its own record has further notes. In Zn_Y(-2), Zn has left its site. In Zn_Y(-3), Zn has left its site.", "DD-r²SCAN": 0.08}, {"member": "Ge_Y", "note": "It lies on site 2 of Y's 2 kinds (6 O at a mean 2.28 Å in the crystal).", "HSE06": 0.08, "DD-r²SCAN": 0.02, "HISS": 0.08}, {"member": "Sn_Y", "note": "It lies on site 2 of Y's 2 kinds (6 O at a mean 2.28 Å in the crystal). -2 is never the stable charge.", "HSE06": 0.08, "DD-r²SCAN": 0.01, "HISS": 0.06}, {"member": "Sb_Y", "note": "It lies on site 2 of Y's 2 kinds (6 O at a mean 2.28 Å in the crystal). -3 is never the stable charge. Its own record has further notes. In Sb_Y(-3), Sb has left its site."}, {"member": "Bi_Y", "note": "It lies on site 2 of Y's 2 kinds (6 O at a mean 2.28 Å in the crystal). -3 is never the stable charge. Its own record has further notes."}]}]}